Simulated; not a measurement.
{"formula": "Rb2LiGa3F12", "space_group": "R-3m", "property": "refractive index and optical absorption", "method": {"name": "r²SCAN by independent particles, moved to HSE06's gap, without excitons, local fields, phonons or spin–orbit coupling", "program": "dft", "known_error": "In our tests on 54 crystals with direct gaps over 1.2 eV, it missed the refractive index measured below the gap by 3% on average, while Abbe numbers were about a quarter too high, and absorption near the edge was often only half the measured."}, "notes": ["The onsets rest on HSE06's gap, which is too narrow in such halides, and leave out excitons, which lower a real edge and so take back part of that error. In our tests on five, that gap lay from 1.5 eV under the measured edge of absorption to 0.3 above it.", "The remaining notes are on the crystal's structure and ground state.", "The gap of a halide in r²SCAN is typically 25 to 35% too narrow, by our tests."], "caution": "The crystal's structure or ground state is in some doubt; see the notes after the results.", "structure": {"cell": {"a": 7.212, "c": 17.223}, "sites": [["Rb", "6c", 0, 0, 0.3657], ["Li", "3a", 0, 0, 0], ["Ga", "9d", 0.5, 0, 0.5], ["F", "18h", 0.1292, 0.8708, 0.1877], ["F", "18h", 0.1355, 0.8645, 0.9366]], "relaxed_in": "r²SCAN", "starting_structure": "a calculated one from the Alexandria database"}, "values": {"refractive_index_at_long_wavelengths": 1.42, "electronic_permittivity": 2.0, "refractive_index_at_589_nm": 1.42, "refractive_index_at_589_nm_by_polarisation": {"across c": 1.42, "along c": 1.43}, "birefringence_at_long_wavelengths": 0.011, "birefringence_at_589_nm": 0.011, "abbe_number": 100, "onset_of_direct_absorption_at_1_per_μm_eV": 8.18, "onset_above_band_gap_eV": 0.33, "onset_of_direct_absorption_at_10_per_μm_eV": 8.98, "direct_absorption_at_589_nm_per_μm": 0, "efficiency_of_an_ideal_solar_cell_0.5_μm_thick_by_direct_absorption_percent": 0.0}, "ground_state": {"method": "r²SCAN", "program": "dft", "energy_above_hull_meV_per_atom": 8, "magnetic_order": "none"}, "notes_on_the_results": {"notes": ["Every transition is moved up by 1.45 eV, which makes the least direct gap 7.99 eV, as in HSE06. The band gap in HSE06 is 7.86 eV, and without phonons nothing is absorbed between the two.", "The transition across r²SCAN's least direct gap, at Γ, is forbidden or nearly so: its Kane energy 2|p|²/m is under 0.01 eV. The first transition at that point whose mean Kane energy is 1 eV or more lies 0.19 eV higher.", "Some polarisation reaches 1 per μm at 8.17 eV, and at 8.56 eV all of them do, a spread of 0.39 eV. By axis, it is first reached at 8.17 eV across c and 8.56 eV along c.", "Up to 15 eV, the mean ε₂, smoothed by 0.1 eV, has peaks of 0.92 at 10.8 eV, 1.4 at 13.3 eV and 1.3 at 14.2 eV.", "The remaining notes are on the crystal's structure and ground state.", "The crystal lies 8 meV per atom above another structure of this formula, one built by analogy with a form of Rb₂LiMn₃F₁₂, in space group P-1."]}, "run_times": {"this_property": ["HSE06 single point with band energies (18 atoms, 3×3×3 k-mesh, bands at 4 k-points): 24 s on 16 vCPUs (AMD EPYC).", "r²SCAN single point with independent-particle optics (18 atoms, 4×4×4 k-mesh, 135 bands, k·p interpolation between the k-points): 60 s on 4 vCPUs (AMD EPYC).", "r²SCAN single point with independent-particle optics (18 atoms, 4×4×4 k-mesh, 1 k-point for the optics, 42 empty bands): 17 s on 4 vCPUs (AMD EPYC).", "Together these used 12 vCPU-minutes."]}}